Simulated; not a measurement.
{"material": "amorphous Si₈₇Al₁₃ oxynitride with 87% N", "nominal_atomic_percent": {"Al": 5.54, "N": 49.95, "O": 7.46, "Si": 37.05}, "how_its_cells_were_made": "The learned potential PET-MAD-S 1.6 cooled 6 melts of about 101 atoms (starting temperature 4000 to 4200 K) at 89 to 92 K/ps, with its pressure corrected to DFT's, to 45% of their starting temperature, and then to 300 K in a few ps. VASP, in r²SCAN+rVV10 without spin, then relaxed each glass's atoms and volume at 0 K. Springs kept the hot anions from pairing. So fast a quench leaves more disorder than a real glass has, and the composition may really crystallise or unmix.", "cell": "Number 2 of 6. One cell's values scatter about the glass's.", "atoms_in_the_cell": {"Al": 5, "N": 51, "O": 7, "Si": 38}, "structure": {"method": "A learned potential's quench, last relaxed in r²SCAN+rVV10 by our DFT code.", "cubic_cell_side_angstrom": 10.31, "positions_angstrom": {"Al": [[4.24, 2.14, 6.04], [9.67, 1.2, 4.27], [7.85, 3.54, 4.19], [3.35, 7.07, 6.48], [5.08, 6.32, 8.7]], "N": [[4.13, 3.37, 4.55], [8.87, 6.09, 1.32], [4.14, 7.56, 1.96], [10.18, 1.67, 7.63], [1.01, 4.82, 1.1], [5.38, 0.02, 8.13], [2.15, 3.66, 8.81], [1.2, 4.04, 4.07], [5.83, 9.58, 0.4], [0.01, 0.91, 2.56], [3.36, 1.17, 9.5], [7.94, 7.58, 5.68], [6.74, 7.63, 2.35], [1.98, 7.42, 7.62], [3.39, 5.24, 6.35], [7.22, 8.79, 7.99], [8.99, 3.29, 2.6], [2.35, 2.6, 6.34], [1.89, 9.22, 3.02], [8.16, 0.65, 9.4], [0.38, 8.36, 5.35], [6.4, 5.11, 8.87], [1.77, 6.7, 3.25], [0.58, 10.22, 9.78], [5.99, 9.53, 5.59], [6.31, 4.76, 6.0], [1.13, 1.11, 4.85], [9.42, 8.02, 3.2], [7.5, 1.15, 6.82], [7.7, 0.95, 1.7], [8.39, 6.13, 7.53], [7.92, 3.45, 7.85], [4.88, 7.47, 7.32], [3.33, 4.67, 2.22], [3.57, 6.31, 9.82], [4.83, 2.94, 7.61], [9.81, 8.54, 8.0], [5.25, 10.07, 2.98], [8.6, 10.14, 4.77], [10.1, 2.36, 0.13], [8.65, 8.72, 0.52], [6.75, 1.82, 4.27], [8.88, 5.14, 4.84], [5.37, 2.6, 2.0], [9.26, 2.71, 5.33], [0.82, 7.42, 10.22], [3.14, 9.02, 9.61], [2.69, 1.93, 3.0], [9.81, 4.89, 9.42], [1.81, 10.12, 7.33], [7.04, 4.83, 3.06]], "O": [[7.4, 3.84, 0.57], [0.65, 4.61, 6.64], [3.85, 0.65, 5.25], [5.48, 5.45, 1.27], [4.59, 3.55, 10.12], [4.96, 6.04, 4.11], [3.73, 8.31, 4.67]], "Si": [[7.13, 0.19, 8.14], [8.25, 4.91, 8.67], [8.98, 8.53, 4.78], [5.73, 8.87, 7.17], [3.71, 2.79, 9.0], [6.3, 1.29, 2.71], [5.81, 3.78, 0.82], [1.7, 5.01, 2.71], [10.05, 8.71, 9.74], [2.14, 10.31, 9.06], [8.41, 7.79, 7.37], [3.95, 3.1, 2.82], [0.91, 8.59, 6.99], [1.56, 0.6, 3.14], [9.83, 1.16, 9.26], [2.4, 7.48, 9.32], [8.21, 4.57, 1.86], [7.57, 10.1, 0.46], [2.14, 2.65, 4.53], [3.88, 5.96, 1.15], [9.32, 1.92, 1.68], [0.73, 8.03, 3.67], [6.06, 6.11, 2.88], [4.71, 4.86, 5.26], [10.3, 5.97, 0.36], [4.54, 10.08, 9.58], [2.16, 4.19, 7.1], [5.48, 8.74, 1.88], [8.43, 7.64, 1.87], [10.21, 4.25, 5.22], [0.72, 3.76, 9.99], [6.25, 3.94, 7.59], [4.67, 9.76, 4.6], [7.15, 0.49, 5.3], [1.24, 1.22, 6.59], [7.84, 5.87, 5.91], [3.01, 7.92, 3.16], [8.74, 2.31, 6.92]]}}, "density": {"method": "The volume that VASP's r²SCAN+rVV10 gave after the learned potential's quench.", "known_error": "It was 4% from the measured density (root mean square) in 45 oxide glasses and dense films.", "g_per_cm3": 3.07}, "thermal_conductivity": {"method": "Calculated by the harmonic theory of Allen and Feldman, in r²SCAN+rVV10 without spin, by our plane-wave PAW DFT code. That relaxed the cell's atoms again at its volume, to 0.003 eV/Å, and found its force constants by perturbation theory, at 500 eV and Γ. They were interpolated to 4×4×4 wavevectors, with the long-ranged forces of the Born charges. A mode's diffusivity sums its couplings to the others by the heat flux, and we gave that sum's delta function a Gaussian's standard deviation of 1.8 meV, which is four spacings of the lower half of the modes. The modes have Bose–Einstein statistics, and the structure is frozen at every temperature. Anharmonicity, the long free paths of sound waves, any electrons' heat and a film's interfaces are left out.", "known_error": "It usually reads low, and it failed its check on films. For about 55 bulk oxide glasses at room temperature, it gave a median 0.8 of the measured value, and 0.65 to 1.1 for eight in ten. About a quarter of those were measured as diffusivities, which we multiplied by our own heat capacities. For 19 oxide and nitride films the median was 0.8 too, but that range was 0.5 to 1.6, and it predicted the changes between one laboratory's films no better than assuming none. In–Zn and In–Ga–Zn oxides read 0.45 to 0.75, and no oxide of Hf or Zr could be checked. Other temperatures are nearly unchecked, and the cold values can be much lower still, as Si₃N₄'s was at 100 K.", "cautions": ["Some of these results are doubtful; see the notes after them."], "at_300_k_w_per_m_k": 1.45, "along_x_y_and_z_at_300_k_w_per_m_k": [1.55, 1.47, 1.34], "by_temperature_w_per_m_k": {"100 K": 0.514, "150 K": 0.85, "200 K": 1.11, "250 K": 1.31, "300 K": 1.45, "400 K": 1.65, "500 K": 1.77, "600 K": 1.84}, "notes_on_the_results": {"cautions": ["In this cell, halving or doubling the Gaussian changes the value at 100 K by 19%."]}}, "dielectric_response": {"method": "Perturbation theory in r²SCAN+rVV10 by our DFT code, on a shifted 2×2×2 mesh, with the ions' part from the harmonic modes at Γ. One soft mode can dominate that part in a cell.", "known_error": "These weren't themselves checked against measurements. In 356 oxide cells both constants were a median 2% above those of a method in VASP, whose static constant erred by about 25% against measured oxides. That one was 1.6 to 1.8 times too high for five of nine films with much La or Zr, and only 0.4 to 0.6 of the four highest measured constants, those of Nb₂O₅, SrTa₂O₆, LaLuO₃ and a bismuth borate.", "electronic_dielectric_constant": 4.0, "static_dielectric_constant": 8.71, "mean_born_charges_e": {"Al": 2.8, "N": -2.44, "O": -2.08, "Si": 3.29}}, "run_times": ["r²SCAN+rVV10 relaxation, perturbation theory with a field and Allen–Feldman sums in our DFT code (101 atoms): 354 s on 16 vCPUs (AMD EPYC)."]}